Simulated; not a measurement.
{"formula": "Mg2Zr3TiC2", "space_group": "P3m1", "property": "Bader charges", "method": {"name": "r²SCAN, with Bader's analysis of the density", "program": "our DFT code", "known_error": "In our tests on over 100 crystals, our DFT code's and VASP's mean charges of an element differed by 0.01 e in the median, and by about 0.3 e at most, in perchlorates, where our DFT code's match a calculation with all the electrons."}, "notes": ["Sites are numbered by element in the order of the structure's list, and are given only where an element's atoms differ by 0.05 e or more.", "A Bader charge is not an oxidation state: in a salt it's usually smaller, and in an alloy it also counts how the atoms share the space.", "Our own script averages the atoms' charges, and gives any maximum of the density on a bond between two like atoms of a non-metal or metalloid to those atoms.", "Electrons between the atoms, as in an electride, count as an atom's unless the density has a maximum there."], "caution": "The crystal's structure or ground state is in some doubt; see the notes after the results.", "structure": {"cell": {"a": 3.276, "c": 15.693}, "sites": [["Mg", "1a", 0, 0, 0], ["Mg", "1b", "1/3", "2/3", 0.4877], ["Zr", "1a", 0, 0, 0.313], ["Zr", "1a", 0, 0, 0.6632], ["Zr", "1b", "1/3", "2/3", 0.824], ["Ti", "1b", "1/3", "2/3", 0.1646], ["C", "1c", "2/3", "1/3", 0.2301], ["C", "1c", "2/3", "1/3", 0.7435]], "relaxed_in": "r²SCAN", "starting_structure": "a calculated one, made by putting other elements into a structure from the Materials Project or the Crystallography Open Database and relaxing it with the learned potential PET-OMat"}, "values": {"mean_charges_e": {"Mg": 0.61, "Zr": 0.99, "Ti": 0.81, "C": -2.49}, "charges_of_unlike_sites_e": {"Mg1": 0.48, "Mg2": 0.74, "Zr1": 1.02, "Zr2": 1.02, "Zr3": 0.92, "C1": -2.32, "C2": -2.66}, "mean_basin_volumes_Å3": {"Mg": 16.5, "Zr": 20.1, "Ti": 17.9, "C": 17.2}}, "ground_state": {"method": "r²SCAN", "program": "our DFT code", "energy_above_hull_meV_per_atom": 59, "magnetic_order": "ferromagnetic", "kind_of_order_is_decided_in_this_method": false}, "notes_on_the_results": {"notes": ["The remaining notes are on the crystal's structure and ground state.", "The magnetic order is undecided, since the lowest states are too close to rank with confidence. DFT often gives a metal weak moments that the real one lacks, so this one's may not be real."]}, "run_times": {"this_property": ["Our DFT code, r²SCAN single point with Bader charges (8 atoms, 900 k-points, spin-polarised): 42 s on 16 vCPUs (AMD EPYC)."]}}